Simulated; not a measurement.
{"formula": "Ce2CuSbS5", "space_group": "Ima2", "property": "lattice thermal conductivity", "of": {"temperature_K": 300}, "method": {"name": "the phonons' Boltzmann equation by relaxation times, with three-phonon and isotope scattering but none by spins, and wave-like tunnelling between branches, on forces from r²SCAN", "program": "The DFT code and phono3py 4.13, with our own scripts for the force constants", "known_error": "In our tests near 300 K, some in PBEsol, crystals that were too anharmonic for this method or had imaginary modes came out at 0.3 to 4 times the measured value."}, "notes": ["An element's sites are numbered in the order in which the structure lists them.", "Wavevectors q are in the reciprocal axes of the conventional cell. After ≡ comes the shortest equivalent one.", "The values leave out spin–orbit coupling.", "The remaining notes are on the crystal's structure and ground state.", "r²SCAN leaves the 4f electron of trivalent Ce at the Fermi level, which can make an insulator a metal. A partly filled 4f shell has several states in r²SCAN, and a calculation can end in one that is up to 0.1 eV per atom above the lowest.", "Beside the open 4f shell of trivalent Ce, Eu or Yb, the gap in r²SCAN usually opens at the 4f levels, and was 4 to 8 times too narrow in our tests on five oxides.", "r²SCAN can choose the wrong magnetic order, or give one to a crystal that really has none."], "caution": "Some of these results are doubtful; see the notes after them.", "values": {"conductivity_W_per_m_K": null}, "structure": {"cell": {"a": 13.255, "b": 7.535, "c": 7.65}, "sites": [["Ce", "4a", 0, 0, 0], ["Ce", "4b", 0.25, 0.139, 0.3849], ["Cu", "4a", 0, 0, 0.5339], ["Sb", "4b", 0.25, 0.6759, 0.2178], ["S", "4b", 0.25, 0.5094, 0.498], ["S", "8c", 0.1052, 0.1828, 0.6703], ["S", "8c", 0.1015, 0.6572, 0.8304]], "relaxed_in": "r²SCAN", "starting_structure": "a measured one from the Crystallography Open Database"}, "ground_state": {"method": "r²SCAN", "program": "dft", "energy_above_hull_meV_per_atom": 29, "magnetic_order": "antiferromagnetic"}, "notes_on_the_results": {"notes": ["The conductivity isn't settled, since the fitted force constants give imaginary phonons, among them one of 72i cm⁻¹ at the zone-boundary point q = (0, 0, 1) ≡ (1, 0, 0) (in the Brillouin zone of Ima2), with 73% of its kinetic energy on S (54% on S1 and 11% on S3) and 26% on Ce (26% on Ce1), so the crystal is probably unstable at 0 K in this method.", "With the imaginary modes simply left out, phono3py gives 0.54 W/(m K) at 300 K, as a mean over directions, with principal values from 0.53 to 0.55. That is by relaxation times and tunnelling, and without four-phonon scattering. It may be far off, and counts as no value. In our test in DFT, five real crystals with modes of up to 110i cm⁻¹ came out at 0.3 to 1.9 times their measured conductivities.", "The forces are those of the antiferromagnetic state that was calculated, at 0 K. Its spins then have less symmetry than the crystal, so the fit averages the force constants over their domains, and misses the harmonic forces by 0.8%. Heat that the spins carry is left out, and so is their scattering of phonons. That scattering would lower the lattice's part, above all where the spins are disordered. In our test at 300 K, MnF₂, MnO and MnTe, and NiO and Fe₂O₃ with a U, came out at 0.7 to 1.4 times their measured conductivities, but Cr₂O₃ at 3.4 times.", "Its harmonic spectrum, by frozen waves, isn't settled, since with the k-points and the smearing of the runs for the forces, and no atom moved, a moment ended 2.0 μB from its value in the relaxed crystal. So its stability isn't known, and the same may have spoilt the numbers here.", "The remaining notes are on the crystal's structure and ground state.", "The ground state's band edges weren't searched for again with spin–orbit coupling, so its gap with that may be too wide."]}, "run_times": {"this_property": ["Drawing of randomly displaced supercells: 2 s on 4 vCPUs (AMD EPYC).", "r²SCAN single point, 19 runs (spin-polarised): from 15 min (108 atoms, 24 k-points) to 80 min (180 atoms, 12 k-points) on 32 vCPUs (Intel Xeon), summing to 11 h.", "r²SCAN single point, 25 runs (spin-polarised): from 7.4 min (108 atoms, 12 k-points) to 71 min (144 atoms, 16 k-points) on 16 vCPUs, summing to 12 h.", "PBEsol+U single point, with its SCF unconverged, 3 runs (36 atoms, spin-polarised): from 22 min (15 k-points) to 31 min (18 k-points) on 16 vCPUs (Intel Xeon), summing to 82 min.", "PBEsol+U single point, 4 runs (36 atoms, spin-polarised): from 4.5 min (15 k-points) to 54 min (18 k-points) on 16 vCPUs, summing to 1.7 h.", "PBEsol+U single point (36 atoms, 75 k-points, spin-polarised): 50 min on 32 vCPUs (Intel Xeon).", "PBEsol+U search for the lowest filling of the orbitals, 2 runs (36 atoms, 4 k-points, spin-polarised, light settings): 11 to 38 min each on 16 vCPUs.", "PBEsol+U relaxation, with its SCF unconverged (36 atoms, 15 k-points, spin-polarised, 2 steps): 14 min on 16 vCPUs (Intel Xeon).", "PBEsol+U relaxation, 2 runs (36 atoms, spin-polarised): 22 min (18 k-points, 12 steps) and 2.4 h (15 k-points, 11 steps) on 16 vCPUs (Intel Xeon).", "PBEsol+U single point with band energies, 3 runs (36 atoms, 75 k-points, spin-polarised): from 4.6 min (bands at 15 k-points) to 18 min (bands at 53 k-points) on 16 vCPUs, summing to 29 min.", "PBEsol+U DFPT permittivity and Born charges with their ground state (36 atoms, 32 k-points, 240-point k-mesh for the field's response in a reduced basis, spin-polarised): 44 min on 32 vCPUs (Intel Xeon).", "phono3py, harmonic phonons, after a fit of force constants to given forces (18 atoms, 490 q-points): 2.0 min on 16 vCPUs (AMD EPYC).", "phono3py, phonon Boltzmann transport by relaxation times with three-phonon scattering, after a fit of force constants to given forces (18 atoms, 490 q-points): 5.2 min on 16 vCPUs (AMD EPYC).", "Together these used 717 vCPU-hours."]}}